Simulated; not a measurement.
{"formula": "RbGa(SeO4)2", "space_group": "P-3", "property": "relaxed structure and formation energy", "method": {"name": "r²SCAN", "program": "dft", "known_error": "On oxides and halides in our tests, it missed measured formation enthalpies by 0.07 eV per atom and volumes by 1% on average. Its competing phases and elements may have used any of our builds. Put on one zero, their energies agreed within 0.13 meV per atom in nine of ten, but about one magnetic run in fifty ended in another state."}, "notes": ["A learned potential took the relaxation's first steps, and DFT finished it. No distortion of lower symmetry was looked for, except any that an order of spins or orbitals brings, so the crystal may be unstable against one.", "The hull is built from a list of measured and predicted phases of these elements, in the same method. Most of those were relaxed by a learned potential and then loosely by DFT, which in a few left the potential's cell as it was.", "A label such as O1 counts that element's sites, in the structure's order.", "The formation energy is relative to bcc Rb, α-Ga, trigonal Se and O₂ molecules.", "The gap in r²SCAN is typically 20 to 30% too narrow, by our tests."], "values": {"formation_energy_eV_per_atom": -1.236, "energy_above_hull_meV_per_atom": 0, "cohesive_energy_eV_per_atom": 3.85, "band_gap_eV": 4.02, "gap_is_direct": false, "least_direct_gap_eV": 4.16, "density_g_per_cm3": 4.01, "volume_Å3_per_atom": 15.21, "magnetic_order": "none", "dimensions_of_bonding": 3, "is_polar": false, "nearest_neighbours_Å": {"Se–O": 1.62, "Ga–O": 1.96, "Rb–O": 3.02}, "neighbours": {"Rb": "12 O (6 at 3.02 and 6 at 3.50 Å)", "Ga": "6 O at 1.96 Å [GaO₆ octahedron]", "Se": "4 O (1 at 1.62 and 3 at 1.66 Å) [SeO₄ tetrahedron]", "O1": "1 Se at 1.62 Å and 3 Rb at 3.02 Å", "O2": "1 Se at 1.66 Å, 1 Ga at 1.96 Å (Se–O–Ga 133°) and 1 Rb at 3.50 Å"}, "shortest_distances_of_other_pairs_Å": {"Rb–Se": 3.86}, "lowest_mixture_of_other_formulas": [{"formula": "RbGa(SeO3)(SeO4)", "space_group": "R-3m", "share_of_atoms": 0.917, "formation_energy_eV_per_atom": -1.304, "structure_is_by_analogy": true}, {"formula": "O2", "space_group": "C2/m", "share_of_atoms": 0.083, "formation_energy_eV_per_atom": -0.028, "structure_is_from": "the Materials Project"}], "energy_above_that_mixture_meV_per_atom": -39}, "structure": {"cell": {"a": 4.948, "c": 8.611}, "sites": [["Rb", "1a", 0, 0, 0], ["Ga", "1b", 0, 0, 0.5], ["Se", "2d", "1/3", "2/3", 0.3021], ["O", "2d", "1/3", "2/3", 0.1144], ["O", "6g", 0.0345, 0.3336, 0.3634]], "relaxed_in": "r²SCAN", "before_relaxation": {"source": "a calculated one from the Alexandria database", "space_group": "P-3", "cell": {"a": 5.042, "c": 8.843}, "sites": [["Rb", "1a", 0, 0, 0], ["Ga", "1b", 0, 0, 0.5], ["Se", "2d", "1/3", "2/3", 0.3039], ["O", "2d", "1/3", "2/3", 0.1179], ["O", "6g", 0.036, 0.3316, 0.3637]]}}, "notes_on_the_results": {"notes": ["Through its 6 O, Ga shares corners with 6 Se. Through its 4 O, Se shares corners with 3 Ga. That count leaves out Rb.", "Another structure of this formula, one from OQMD in space group C2/m, lies 3 meV per atom above the crystal, which counts as a tie, and has nearly the same volume.", "No moments survive from a start with parallel spins.", "The band gap is indirect, from A to Γ. The least direct gap lies at Γ."]}, "run_times": {"relaxation_and_ground_state": ["The learned potential PET-MAD, first guess at the structure, which DFT may not use (12 atoms): 13 s on 4 vCPUs (Intel Xeon).", "r²SCAN single point, 2 runs (12 atoms): 9 s (75 k-points, spin-polarised) and 10 s (243 k-points) on 4 vCPUs.", "r²SCAN relaxation (12 atoms, 75 k-points, 5 steps): 11 s on 4 vCPUs (Intel Xeon).", "r²SCAN single point with band energies (12 atoms, 75 k-points, bands at 96 k-points): 6 s on 16 vCPUs (AMD EPYC).", "r²SCAN single point with band energies, 2 runs (12 atoms, 75 k-points): 7 s (bands at 9 k-points) and 8 s (bands at 17 k-points) on 4 vCPUs (AMD EPYC).", "Together these used 5.5 vCPU-minutes."]}}